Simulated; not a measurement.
{"formula": "Ce3Ni2B2N3", "space_group": "I4/mmm", "property": "relaxed structure and formation energy", "method": {"name": "r²SCAN", "program": "dft", "known_error": "On compounds other than oxides and halides in our tests, it missed measured formation enthalpies by 0.06 eV per atom and volumes by 1.6% on average."}, "notes": ["A learned potential took the relaxation's first steps, and DFT finished it. No distortion of lower symmetry was looked for, except any that an order of spins or orbitals brings, so the crystal may be unstable against one.", "The hull is built from a list of measured and predicted phases of these elements, in the same method. Most of those were relaxed by a learned potential and then loosely by DFT, which in a few left the potential's cell as it was.", "In our tests the cohesive energies of 22 transition metals missed by 0.4 eV per atom on average, and a compound carries its elements' errors in proportion.", "The states at the Fermi level are averaged over about 0.1 eV.", "A label such as Ce1 counts that element's sites, in the structure's order.", "Our list of phases has no other structure of this formula, so none was compared.", "r²SCAN leaves the 4f electron of trivalent Ce at the Fermi level, which can make an insulator a metal. A partly filled 4f shell has several states in r²SCAN, and a calculation can end in one that is up to 0.1 eV per atom above the lowest.", "r²SCAN can give a metal moments that are too large, or that the real one lacks, and can choose the wrong order.", "The moment on Ce is the spin alone, without the orbital moment, which opposes the spin and is usually larger."], "caution": "Some of these results are doubtful; see the notes after them.", "structure": {"cell": {"a": 3.577, "c": 20.243}, "sites": [["Ce", "2a", 0, 0, 0], ["Ce", "4e", 0, 0, 0.3724], ["Ni", "4d", 0, 0.5, 0.25], ["B", "4e", 0, 0, 0.1923], ["N", "2b", 0, 0, 0.5], ["N", "4e", 0, 0, 0.1198]], "relaxed_in": "r²SCAN", "before_relaxation": {"source": "a calculated one from the Materials Project", "space_group": "I4/mmm", "cell": {"a": 3.577, "c": 20.221}, "sites": [["Ce", "2a", 0, 0, 0], ["Ce", "4e", 0, 0, 0.3731], ["Ni", "4d", 0, 0.5, 0.25], ["B", "4e", 0, 0, 0.1917], ["N", "2b", 0, 0, 0.5], ["N", "4e", 0, 0, 0.1192]]}}, "values": {"formation_energy_eV_per_atom": -1.231, "energy_above_hull_meV_per_atom": 0, "cohesive_energy_eV_per_atom": 6.03, "band_gap_eV": 0.0, "states_at_fermi_level_per_eV_per_atom": 0.61, "unenhanced_sommerfeld_coefficient_mJ_per_K2_per_mol_of_atoms": 1.43, "density_g_per_cm3": 7.71, "volume_Å3_per_atom": 12.95, "magnetic_order": "ferromagnetic", "kind_of_order_is_decided_in_this_method": false, "net_moment_μB_per_formula_unit": 1.83, "dimensions_of_bonding": 3, "is_polar": false, "nearest_neighbours_Å": {"B–N": 1.47, "Ni–B": 2.14, "Ce–N": 2.43}, "neighbours": {"Ce1": "6 N (2 at 2.43 and 4 at 2.53 Å) and 12 Ce (4 at 3.58 and 8 at 3.62 Å) [CeN₆ octahedron]", "Ce2": "5 N (4 at 2.53 and 1 at 2.58 Å), 4 B at 2.85 Å, 4 Ni at 3.06 Å and 8 Ce (4 at 3.58 and 4 at 3.62 Å) [1 more B at 3.65 Å]", "Ni": "4 B at 2.14 Å, 4 Ni at 2.53 Å and 4 Ce at 3.06 Å [NiB₄ tetrahedron, angles 107 to 114°]", "B": "1 N at 1.47 Å and 4 Ni at 2.14 Å", "N1": "6 Ce (4 at 2.53 and 2 at 2.58 Å)", "N2": "1 B at 1.47 Å and 5 Ce (1 at 2.43 and 4 at 2.53 Å)"}, "lowest_mixture_of_other_formulas": [{"formula": "CeNiBN", "space_group": "P4/nmm", "share_of_atoms": 0.8, "formation_energy_eV_per_atom": -1.106, "structure_is_by_analogy": true}, {"formula": "CeN", "space_group": "Fm-3m", "share_of_atoms": 0.2, "formation_energy_eV_per_atom": -1.7, "structure_is_from": "the Materials Project"}], "energy_above_that_mixture_meV_per_atom": -6}, "measured": ["Measured at an unlisted temperature: a = 3.582 Å and c = 20.283 Å (Glaser et al., Zeitschrift für anorganische und allgemeine Chemie 634, 1067, 2008; COD 1510978). The relaxed volume is 0.5% smaller. Only the cell is compared, since that entry's coordinates are uncertain.", "Measured: volume 13.01 Å³/atom (diffraction)."], "notes_on_the_results": {"notes": ["Another state ties with parallel spins, which are shown by convention.", "Through its 6 N, Ce1 shares edges with 12 Ce, and corners with 4 Ce (Ce–N–Ce 180°). Through its 5 N, Ce2 shares edges with 8 Ce, and corners with 5 Ce (Ce–N–Ce 173 to 180°). That count leaves out Ni and B.", "The formation energy is relative to fcc Ce, ferromagnetic fcc Ni, α-rhombohedral B and N₂ molecules.", "The relaxed crystal is itself among the listed phases, one from the Materials Project, and the Materials Project or the COD lists a sample in its space group.", "The magnetic order is undecided, since the lowest states are too close to rank with confidence."]}, "run_times": {"relaxation_and_ground_state": ["The learned potential PET-OMat, first guess at the structure, which DFT may not use (10 atoms): 9 s on 4 vCPUs (AMD EPYC).", "r²SCAN single point, 9 runs (10 atoms): from 36 s (324 k-points, light settings) to 3.7 min (675 k-points, spin-polarised) on 4 vCPUs (AMD EPYC), summing to 20 min.", "r²SCAN single point, 9 runs (spin-polarised): from 44 s (20 atoms, 162 k-points, light settings) to 6.2 min (40 atoms, 144 k-points, light settings) on 16 vCPUs (AMD EPYC), summing to 22 min.", "r²SCAN relaxation (10 atoms, 288 k-points, spin-polarised, 6 steps): 82 s on 16 vCPUs (AMD EPYC).", "r²SCAN single point with band energies (10 atoms, 784 k-points, bands at 157 k-points, spin-polarised): 71 s on 16 vCPUs (AMD EPYC).", "Together these used 7.8 vCPU-hours."]}}